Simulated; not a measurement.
{"formula": "Na3MoO3F3", "space_group": "R3", "property": "Seebeck coefficient against doping and temperature", "of": {"carriers": "electrons"}, "method": {"name": "Boltzmann equation at a constant relaxation time, on r²SCAN's bands with spin–orbit coupling", "program": "The DFT code and BoltzTraP2 26.3.1", "known_error": "In our only tests with gaps over 1 eV in r²SCAN, on three oxides and TiCoSb, whose gaps reach 2.2 eV, it fell short of all 14 measured coefficients, typically by a third."}, "notes": ["BoltzTraP2 interpolated the bands from 66 k-points that symmetry leaves distinct, and misses further points near the edges by about 1 meV.", "Each mass is that of one parabolic band with as many electrons and the same conductivity or Seebeck coefficient.", "The values without an axis are for grains of all orientations side by side.", "While one sign of carrier conducts, the coefficient depends on how the relaxation time changes with energy, and not on its length. The second set of values has scattering in proportion to the density of states, which in doped crystals missed measurements by more, nearly always falling short, and sometimes had the wrong sign.", "The highest power factor is sought among the dopings of 10¹⁷ to 10²¹ per cm³ that give the coefficient the carriers' own sign, and leave the Fermi level within 0.5 eV of the gap.", "Doping only moves the Fermi level in the static crystal's bands, which is crude at 10²¹ per cm³. Phonon drag and polarons are left out, and whether the crystal can be so doped or so heated isn't calculated.", "The remaining notes are on the crystal's structure and ground state.", "In a wide-gap oxide of Ti, V, Nb, Ta, Mo or W, the gap in r²SCAN is typically 0 to 15% below the measured edge of absorption, by our tests."], "structure": {"cell": {"a": 5.591, "c": 14.544}, "sites": [["Na", "3a", 0, 0, 0], ["Na", "3a", 0, 0, 0.2187], ["Na", "3a", 0, 0, 0.502], ["Mo", "3a", 0, 0, 0.7279], ["O", "9b", 0.029, 0.4064, 0.4448], ["F", "9b", 0.0796, 0.6916, 0.291]], "relaxed_in": "r²SCAN", "starting_structure": "a measured one from the Crystallography Open Database"}, "values": {"net_doping_per_cm3": [1e+18, 1e+19, 1e+20, 1e+21], "seebeck_coefficient_microvolt_per_K": {"300 K": [-643, -445, -252, -88], "600 K": [-728, -530, -332, -143], "900 K": [-772, -574, -376, -180]}, "seebeck_coefficient_with_scattering_by_density_of_states_microvolt_per_K": {"300 K": [-582, -384, -193, -33], "600 K": [-671, -472, -275, -86], "900 K": [-724, -525, -327, -130]}, "seebeck_coefficient_by_axis_microvolt_per_K": {"a": {"300 K": [-643, -445, -251, -90], "600 K": [-730, -531, -334, -145], "900 K": [-775, -576, -378, -182]}, "c": {"300 K": [-644, -446, -253, -84], "600 K": [-722, -523, -326, -133], "900 K": [-764, -565, -367, -169]}}, "conductivity_over_relaxation_time_1e18_per_ohm_m_s": {"300 K": [0.0076, 0.076, 0.74, 5.9], "600 K": [0.0048, 0.048, 0.47, 3.8], "900 K": [0.0029, 0.029, 0.28, 2.4]}, "conductivity_over_relaxation_time_by_axis_1e18_per_ohm_m_s": {"a": {"300 K": [0.0091, 0.091, 0.88, 6.9], "600 K": [0.0058, 0.058, 0.56, 4.6], "900 K": [0.0035, 0.035, 0.34, 2.9]}, "c": {"300 K": [0.0048, 0.048, 0.47, 3.7], "600 K": [0.003, 0.03, 0.29, 2.3], "900 K": [0.0017, 0.017, 0.17, 1.4]}}, "fermi_level_above_the_conduction_band_bottom_eV": {"300 K": [-0.13, -0.07, -0.01, 0.09], "600 K": [-0.33, -0.21, -0.09, 0.04], "900 K": [-0.56, -0.38, -0.21, -0.02]}, "conductivity_mass_in_electron_masses": {"300 K": [3.7, 3.7, 3.8, 4.8], "600 K": [5.8, 5.8, 6.0, 7.4], "900 K": [9.8, 9.8, 9.9, 12]}, "seebeck_mass_in_electron_masses": {"300 K": [3.2, 3.2, 3.2, 3.1], "600 K": [3.1, 3.1, 3.1, 2.8], "900 K": [2.9, 2.9, 2.9, 2.7]}, "highest_power_factor_over_relaxation_time_1e10_W_per_m_K2_s": {"300 K": 5.9, "600 K": 8.4, "900 K": 7.9}, "doping_at_that_power_factor_per_cm3": {"300 K": 3e+20, "600 K": 6e+20, "900 K": 8e+20}, "seebeck_coefficient_at_that_power_factor_microvolt_per_K": {"300 K": -158, "600 K": -186, "900 K": -196}, "gap_of_these_bands_eV": 4.42}, "ground_state": {"method": "r²SCAN", "program": "dft", "energy_above_hull_meV_per_atom": 0, "magnetic_order": "none"}, "notes_on_the_results": {"notes": ["The bands have a gap of 4.42 eV, against a gap of 4.43 eV without spin–orbit coupling.", "Within 0.3 eV of their bottom, the conduction bands have minima at the zone-boundary point k = (0, 0, 1.5) (one valley). Here k is in the reciprocal axes of the conventional cell. Valleys with a barrier of under 15 meV between them count as one."]}, "run_times": {"this_property": ["r²SCAN+SOC single point with band energies, 2 runs (10 atoms, 4×4×4 k-mesh): 10 s (bands at 46 k-points) and 12 s (bands at 60 k-points) on 16 vCPUs (AMD EPYC).", "BoltzTraP2, band interpolation and Boltzmann transport (10 atoms, 14 bands, 66 irreducible k-points): 7 s on 4 vCPUs (AMD EPYC).", "BoltzTraP2, band interpolation and search for valleys (10 atoms, 14 bands, 66 irreducible k-points): 3 s on 4 vCPUs (AMD EPYC).", "Together these used 6.5 vCPU-minutes."]}}